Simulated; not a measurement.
{"formula": "Ba4Zr3TiO12", "space_group": "P4/mmm", "property": "electric field gradients and quadrupole couplings", "method": {"name": "r²SCAN", "program": "dft", "known_error": "In our tests on 74 crystals, 83 quadrupole couplings of various elements lay typically 10% from the measured ones, and within 25% four times in five, though small ones can be far off."}, "notes": ["The gradients are for atoms at rest. Vzz is the tensor's principal value of largest size. A coupling is the size of eQVzz/h, for the isotope's tabulated quadrupole moment Q (Stone, IAEA, INDC(NDS)-0833, 2021). A site's number counts its element's sites in the structure's order.", "The remaining notes are on the crystal's structure and ground state.", "The gap in r²SCAN is typically 20 to 30% too narrow, by our tests."], "structure": {"cell": {"a": 4.165, "c": 16.566}, "sites": [["Ba", "2g", 0, 0, 0.1278], ["Ba", "2g", 0, 0, 0.3831], ["Zr", "1c", 0.5, 0.5, 0], ["Zr", "2h", 0.5, 0.5, 0.2546], ["Ti", "1d", 0.5, 0.5, 0.5], ["O", "2e", 0, 0.5, 0.5], ["O", "2f", 0, 0.5, 0], ["O", "2h", 0.5, 0.5, 0.1276], ["O", "2h", 0.5, 0.5, 0.3836], ["O", "4i", 0, 0.5, 0.2544]], "relaxed_in": "r²SCAN", "starting_structure": "a calculated one from the Materials Project"}, "values": {"sites": {"Ba1": {"Vzz_1e21_V_per_m2": 0.01, "asymmetry": 0.0, "isotope": "137Ba", "quadrupole_coupling_size_MHz": 0.057, "highest_NQR_line_MHz": 0.029}, "Ba2": {"Vzz_1e21_V_per_m2": 0.23, "asymmetry": 0.0, "isotope": "137Ba", "quadrupole_coupling_size_MHz": 1.31, "highest_NQR_line_MHz": 0.655}, "Zr1": {"Vzz_1e21_V_per_m2": 3.25, "asymmetry": 0.0, "isotope": "91Zr", "quadrupole_coupling_size_MHz": 13.8, "highest_NQR_line_MHz": 4.15}, "Zr2": {"Vzz_1e21_V_per_m2": 4.42, "asymmetry": 0.0, "isotope": "91Zr", "quadrupole_coupling_size_MHz": 18.8, "highest_NQR_line_MHz": 5.64}, "Ti": {"Vzz_1e21_V_per_m2": -7.98, "asymmetry": 0.0, "Vzz_axis": "along c (towards a neighbouring O)", "isotope": "49Ti", "quadrupole_coupling_size_MHz": 47.7, "highest_NQR_line_MHz": 10.2}, "O1": {"Vzz_1e21_V_per_m2": 4.11, "asymmetry": 0.72, "isotope": "17O", "quadrupole_coupling_size_MHz": 2.55, "highest_NQR_line_MHz": 0.706}, "O2": {"Vzz_1e21_V_per_m2": -1.48, "asymmetry": 0.33, "isotope": "17O", "quadrupole_coupling_size_MHz": 0.915, "highest_NQR_line_MHz": 0.269}, "O3": {"Vzz_1e21_V_per_m2": -0.62, "asymmetry": 0.0, "isotope": "17O", "quadrupole_coupling_size_MHz": 0.384, "highest_NQR_line_MHz": 0.115}, "O4": {"Vzz_1e21_V_per_m2": 0.21, "asymmetry": 0.0, "isotope": "17O", "quadrupole_coupling_size_MHz": 0.127, "highest_NQR_line_MHz": 0.038}, "O5": {"Vzz_1e21_V_per_m2": -1.4, "asymmetry": 0.5, "isotope": "17O", "quadrupole_coupling_size_MHz": 0.864, "highest_NQR_line_MHz": 0.248}}}, "ground_state": {"method": "r²SCAN", "program": "dft", "energy_above_hull_meV_per_atom": 12, "magnetic_order": "none"}, "run_times": {"this_property": ["r²SCAN single point with electric field gradients (20 atoms, 243 k-points): 14 s on 4 vCPUs (AMD EPYC)."]}}